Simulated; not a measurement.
{"formula": "Mo2S3", "space_group": "P2_1/m", "property": "relaxed structure and ground state", "method": {"name": "LAK", "program": "VASP 6.6.1", "in_general": "The crystal is relaxed with density functional theory in VASP, a plane-wave PAW code, using LAK, a meta-GGA functional, with spin. DFT starts from a learned potential's guess (PET-MAD or PET-OMat) where that lies near the starting structure, and from the starting structure too where the guess goes far. A few collinear magnetic orders are tried wherever a moment survives, and the relaxation keeps the starting symmetry unless such an order lowers it. All this is at 0 K, for perfectly ordered crystals, without zero-point energy, spin–orbit coupling, a Hubbard U or long-range dispersion forces. VASP gives the energies, forces and stresses, and our own optimiser moves the atoms and the cell, with the stress corrected for the finite cutoff.", "caveats": ["The ground state's runs didn't search the filling of the open d or f shell, so a state of lower energy, perhaps with a gap, may have been missed."]}, "caution": "Some of these results are doubtful; see the notes after them.", "structure": {"cell": {"a": 6.217, "b": 3.271, "c": 8.909, "beta": 102.52}, "sites": [["Mo", "2e", 0.1051, 0.25, 0.1242], ["Mo", "2e", 0.319, 0.25, 0.509], ["S", "2e", 0.5089, 0.25, 0.3079], ["S", "2e", 0.7311, 0.25, 0.0111], ["S", "2e", 0.9643, 0.25, 0.6564]], "relaxed_in": "LAK", "starting_structure": "a measured one from the Crystallography Open Database", "before_relaxation": {"space_group": "P2_1/m", "cell": {"a": 6.092, "b": 3.208, "c": 8.634, "beta": 102.43}, "sites": [["Mo", "2e", 0.108, 0.25, 0.132], ["Mo", "2e", 0.31, 0.25, 0.509], ["S", "2e", 0.505, 0.25, 0.303], ["S", "2e", 0.729, 0.25, 0.016], ["S", "2e", 0.963, 0.25, 0.661]]}}, "values": {"volume_Å3_per_atom": 17.68, "density_g_per_cm3": 5.41, "formation_energy_eV_per_atom": -0.791, "band_gap_eV": 0.0, "magnetic_order": "antiferromagnetic", "net_spin_moment_μB_per_formula_unit": 0.0, "largest_atomic_spin_moment_μB": 0.51}, "measured": ["Measured at an unlisted temperature: a = 6.092 Å, b = 3.208 Å, c = 8.634 Å and β = 102.43° (Journal of Solid State Chemistry 2, 188, 1970; COD 1527605). The relaxed volume is 7.3% larger. In the measured cell, the relaxed fractional coordinates put every atom within 0.07 Å of its measured place."], "notes_on_the_results": {"notes": ["Relaxed Mo₂S₃: space group P2_1/m, 10 atoms in the primitive cell, 17.68 Å³ per atom, 5.41 g/cm³", "Neighbours: Mo1 has 6 S at 2.32 to 2.68 Å and 4 Mo (2 at 2.83 and 2 at 3.27 Å) [MoS₆ octahedron, uneven bonds, angles 76 to 106°]. Mo2 has 6 S at 2.35 to 2.80 Å and 4 Mo (2 at 2.81 and 2 at 3.27 Å) [MoS₆ octahedron, uneven bonds, angles 76 to 107°]. S1 has 4 Mo (1 at 2.35, 2 at 2.39 and 1 at 2.68 Å). S2 has 3 Mo (1 at 2.32 and 2 at 2.39 Å). S3 has 5 Mo (2 at 2.61, 2 at 2.65 and 1 at 2.80 Å).", "Formation energy: −0.791 eV per atom, from bcc Mo (space group Im-3m) and orthorhombic S₈ (space group Fddd).", "Magnetism: antiferromagnetic, with no net moment. Spins are opposed in half of the Mo1–Mo1 pairs at 2.83 Å and in all at 3.27 Å. The spins form alternating (012) layers, 2.6 Å apart. The moments within atomic spheres, whose radii are about 0.4 of each atom's shortest bond and so grow with it, are Mo1 ±0.51 μB.", "This is the lowest state found from 11 collinear starts. On the structure relaxed from parallel spins, rougher runs with fewer k-points give the states these energies in meV per magnetic atom, by the share of Mo1–Mo1 pairs that are opposed: this order (half at 2.78 Å, none at 6.24 Å and half at 7.31 Å), −5.4; half at 2.78 Å, all at 6.24 Å and half at 7.31 Å (0.4 μB on Mo), −5.2; parallel (0.2 μB on Mo), 0; no moments, +9.7; all at 2.78 Å, none at 6.24 Å and all at 7.31 Å (0.2 μB on Mo), +11.7. With each relaxed and with the full k-points, this state lies 16.3 meV per magnetic atom below parallel spins. The list leaves out further states, from +12.0 up. The atoms that count as magnetic here are half of the Mo.", "This order shifts atoms by up to 0.02 Å, which is averaged out in the structure above.", "Band gap (LAK): none, as the valence and conduction bands overlap, by at least 0.08 eV. The density of states at the Fermi level, averaged over about 0.1 eV, is 0.22 per eV per atom."]}, "run_times": {"this_calculation": ["VASP, LAK single point, 6 runs (10 atoms, light settings): from 98 s (30 k-points, spin-polarised) to 16 min (140 k-points, spin-polarised) on 4 vCPUs (AMD EPYC), summing to 35 min.", "VASP, LAK single point, 11 runs (spin-polarised): from 4.8 min to 37 min (both of those: 20 atoms, 70 k-points, light settings) on 16 vCPUs, summing to 2.2 h.", "VASP, LAK single point, 2 runs (20 atoms, 144 k-points, spin-polarised): 22 to 25 min each on 32 vCPUs (AMD EPYC).", "The learned potential PET-OMat, finite-difference Hessian to precondition DFT's relaxation, 7 runs: from 10 s to 13 s (both of those: 20 atoms) on 4 vCPUs, summing to 81 s.", "VASP, LAK relaxation (10 atoms, 120 k-points, spin-polarised, 5 steps): 10 min on 16 vCPUs (AMD EPYC).", "VASP, LAK relaxation, 6 runs (spin-polarised): from 9.0 min (10 atoms, 288 k-points, 4 steps) to 53 min (20 atoms, 72 k-points, 6 steps) on 32 vCPUs (AMD EPYC), summing to 2.8 h.", "VASP, LAK single point with band energies (20 atoms, 144 k-points, bands at 291 k-points, spin-polarised): 90 min on 32 vCPUs (AMD EPYC).", "Together these used 202 vCPU-hours."]}}